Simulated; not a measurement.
{"formula": "C12H10CoN4O6V2", "space_group": "P-1", "property": "band gap", "method": {"name": "HSE06, without phonons or spin–orbit coupling", "program": "dft", "known_error": "In our tests on 44 magnetic insulators of 3d metals, HSE06 missed the measured gap, mostly an edge of absorption, by 0.7 eV on average, and was usually too wide."}, "notes": ["Excitations within a partly filled d shell can absorb light far below this gap.", "Coordinates of k are in the reciprocal axes of the conventional cell.", "The remaining notes are on the crystal's structure and ground state.", "r²SCAN+rVV10 can choose the wrong magnetic order, or give one to a crystal that really has none."], "caution": "The crystal's structure or ground state is in some doubt; see the notes after the results.", "values": {"band_gap_eV": 3.09, "gap_type": "indirect, but nearly direct", "valence_top_at": "Γ", "conduction_bottom_at": "zone-boundary point k = (0, 0.5, −0.5)", "least_direct_gap_eV": 3.1, "least_direct_gap_at": "zone-boundary point k = (0.5, 0, −0.5)"}, "structure": {"cell": {"a": 7.789, "b": 8.604, "c": 11.494, "alpha": 105.84, "beta": 95.76, "gamma": 101.51}, "sites": [["Co", "2i", 0.117, 0.3316, 0.4095], ["V", "2i", 0.2625, 0.7612, 0.472], ["V", "2i", 0.3471, 0.0278, 0.3123], ["C", "2i", 0.0472, 0.5475, 0.7964], ["C", "2i", 0.1517, 0.3419, 0.9486], ["C", "2i", 0.1854, 0.7951, 0.804], ["C", "2i", 0.2115, 0.2575, 0.0256], ["C", "2i", 0.2235, 0.5123, 0.9764], ["C", "2i", 0.2338, 0.2102, 0.6186], ["C", "2i", 0.2662, 0.7616, 0.9016], ["C", "2i", 0.3424, 0.3386, 0.1275], ["C", "2i", 0.3474, 0.597, 0.0818], ["C", "2i", 0.3525, 0.2441, 0.7224], ["C", "2i", 0.3947, 0.4586, 0.6496], ["C", "2i", 0.409, 0.5092, 0.1556], ["O", "2i", 0.0943, 0.7959, 0.5446], ["O", "2i", 0.2017, 0.147, 0.3152], ["O", "2i", 0.246, 0.5578, 0.4248], ["O", "2i", 0.2545, 0.8361, 0.3418], ["O", "2i", 0.4112, 0.9907, 0.1797], ["O", "2i", 0.4658, 0.8583, 0.5717], ["N", "2i", 0.0494, 0.6613, 0.7392], ["N", "2i", 0.1778, 0.6025, 0.8962], ["N", "2i", 0.2615, 0.3448, 0.5738], ["N", "2i", 0.4545, 0.4032, 0.7426], ["H", "2i", 0.0459, 0.5719, 0.2295], ["H", "2i", 0.0542, 0.2746, 0.8672], ["H", "2i", 0.1584, 0.1247, 0.0047], ["H", "2i", 0.1304, 0.0997, 0.5741], ["H", "2i", 0.2166, 0.9044, 0.7746], ["H", "2i", 0.3753, 0.8359, 0.9725], ["H", "2i", 0.3725, 0.1716, 0.783], ["H", "2i", 0.3908, 0.267, 0.1817], ["H", "2i", 0.3941, 0.7304, 0.1062], ["H", "2i", 0.4521, 0.5776, 0.6389]], "relaxed_in": "r²SCAN+rVV10", "starting_structure": "a measured one from the Crystallography Open Database"}, "ground_state": {"method": "r²SCAN+rVV10", "program": "dft", "energy_above_hull_meV_per_atom": 183, "band_gap_eV": 1.43, "magnetic_order": "antiferromagnetic"}, "notes_on_the_results": {"notes": ["The remaining notes are on the crystal's structure and ground state.", "Its volume ends 5% smaller than in the measured structure from which it began."]}, "run_times": {"this_property": ["HSE06 single point with band energies (70 atoms, 12 k-points, bands at 7 k-points, spin-polarised): 4.0 min on 32 vCPUs (AMD EPYC)."]}}